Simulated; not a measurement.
{"formula": "CaSO4", "space_group": "I4_1/a", "property": "orbital make-up of the electronic states", "method": {"name": "r²SCAN, with Löwdin's projections of the states", "program": "our DFT code", "known_error": "In our tests on 61 crystals, our DFT code and VASP agreed within 0.05 eV on a centre and 1 point on a share nine times in ten, but another choice of orbitals often changes a share by 10 to 60% of itself, and typically moves a centre by 0.1 eV, or by 0.3 for an early metal's d and 0.7 for a metal's p."}, "notes": ["Our DFT code projects the states on free atoms' orbitals, made orthogonal by Löwdin's method, and our own script averages over energy, so counts and shares are approximate.", "A shell's centre is the mean energy of the middle 80% of its filled states, over all its element's atoms, and its marks are the means around their 10% and 90% points. Its count includes its share of the bonds, so a formally empty shell has one too.", "What a shell has below the lowest energy that is counted, as in the 2s bands of N, O and F, is left out, so its count can be short.", "Energies are from the valence-band top, and states are counted down to −12 eV. A shell may have gaps between its marks, so its centre is a mean and needn't be a level. Weight in a distant band can pull a mark far out, and the centre too.", "The shares of the highest filled and the lowest empty state are means over any states that are degenerate with them. Those within 0.3 eV can differ, since a flatter band nearby can outweigh that state.", "The rest of the states lies in shells that aren't named, such as most elements' outer s, or in no orbital, as between the atoms. Most metals' empty p shells aren't projected on, so their neighbours' counts and shares take in part of that weight.", "The empty d shell of Ca is projected on for the shares, and not for the counts.", "The d shell of Ca is wide enough to take in part of the neighbours' states, so its weight in the filled states can be too high.", "The remaining notes are on the crystal's structure and ground state.", "The gap in r²SCAN is typically 20 to 30% too narrow, by our tests."], "values": {"filled_shells": {"S 3p": {"electrons_per_atom": 1.2, "centre_eV": -6.25, "lower_mark_eV": -6.7, "upper_mark_eV": -4.1}, "O 2p": {"electrons_per_atom": 5.0, "centre_eV": -2.87, "lower_mark_eV": -6.8, "upper_mark_eV": -0.4}}, "shares_within_0.3_eV_of_the_valence_band_top_percent": {"O 2p": 98, "Ca 3d": 1, "the rest": 1}, "shares_within_0.3_eV_of_the_conduction_band_bottom_percent": {"Ca 3d": 78, "O 2p": 4, "S 3p": 4, "the rest": 14}, "shares_of_the_highest_filled_state_percent": {"O 2p": 98, "Ca 3d": 1, "the rest": 1}, "shares_of_the_lowest_empty_state_percent": {"Ca 3d": 75, "O 2p": 5, "S 3p": 4, "the rest": 16}}, "structure": {"origin_choice": 2, "cell": {"a": 4.856, "c": 11.601}, "sites": [["Ca", "4a", 0, 0.25, 0.125], ["S", "4b", 0, 0.25, 0.625], ["O", "16f", 0.1071, 0.0197, 0.6958]], "relaxed_in": "r²SCAN", "starting_structure": "a calculated one from the Open Quantum Materials Database"}, "ground_state": {"method": "r²SCAN", "program": "our DFT code", "energy_above_hull_meV_per_atom": 51, "magnetic_order": "none"}, "notes_on_the_results": {"notes": ["The remaining notes are on the crystal's structure and ground state.", "The crystal lies 51 meV per atom above another structure of this formula, a measured one (COD 9017811) in space group Cmcm."]}, "run_times": {"this_property": ["Our DFT code, r²SCAN single point with density of states, 2 runs (12 atoms, 6×6×6 k-mesh, 13×13×13 k-mesh for the density of states): 11 to 18 s each on 16 vCPUs.", "Of these, the runs added for the analysis of the shells (methods run: r²SCAN) used 4.8 vCPU-minutes.", "Of these, the runs added for the analysis of the band edges (methods run: r²SCAN) used 2.9 vCPU-minutes.", "A calculation may also rest on runs that weren't added for it."]}}